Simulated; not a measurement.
{"material": "amorphous Mg₀.₉Ba₀.₁O₁ on monolayer MoS₂", "family": "amorphous insulators on monolayer channels", "design": {"channel": "MoS2", "host": "Mg", "guest": "Ba", "share": 0.1, "nitrogen": 0}, "what": "one periodic stack of amorphous Mg₀.₉Ba₀.₁O₁ and monolayer MoS₂, with two interfaces", "formula": "Ba7Mg63Mo12H8O74S24", "method": "A stack is periodic, with one perfect trigonal prismatic sheet of 12 formula units between the two faces of a film of the insulator. The film was melted and quenched alone by the learned potential PET-MAD, with every mass set to 25 u, and four hydrogens on each face, which extra anions balance (two H₂O in an oxide). Restraints kept it within 21 Å, the anions apart, and each hydrogen on an anion near its face. That potential, with D3's dispersion, laid the sheet on the film and set the stack's height. Then r²SCAN+rVV10 relaxed its atoms for up to about eight steps at Γ, and r²SCAN at one other k-point lined up the sheet and the film's middle by the potentials at their atoms. The insulator's edges are medians over 6 cells of the glass alone, which PET-MAD quenched and r²SCAN relaxed. They are from PBE0 with 1/ε∞ of exact exchange, in one snapshot of PET-MAD's zero-point and 300 K vibrations. The sheet is cut from the 2H crystal, as r²SCAN+rVV10 relaxes that. Its edges are the free sheet's in HSE06, each moved as spin–orbit coupling moves r²SCAN's. The code is our DFT code, but for the crystal, the spin–orbit shifts and the glass's ε∞, which are VASP's.", "check_against_measurements": {"summary": "This method failed its check, against 20 barriers for holes by photoemission on MoS₂ and WS₂ of one or more layers. A change of insulator was 1.31 eV off (root mean square), where 0.5 was allowed and predicting no change gives 1.28. The values were 1.0 eV off, and the worst, one each of TiO₂ and ZnO, 2.5 eV. Three changes of channel on silica were 0.95 eV off, against 0.57. Six conduction edges by internal photoemission were from 0.4 eV too low to 1.4 eV too high. These figures are from before hydrogen was tethered to the anions in the melt. The channel's gap, which the barrier for electrons subtracts, is unchecked, as are the density, the permittivity and the bonds.", "properties": {}}, "caveats": ["The barriers rest on the dipoles of the film's faces, which the potential and the assumed amount of hydrogen set, and the standard errors leave that out. The potential feels no long-range field, and nothing keeps a film unpolarised. So a stack's barriers are for the film's middle, between faces whose own can differ by 2 eV. An insulator that is grown on a sheet may meet it quite differently, and its screening of the sheet's gap isn't included.", "A stack has a gap if r²SCAN gives it over 0.3 eV at its one k-point. The others are averaged in, and the mean is unsound if they are the majority.", "By our own rule, a cell is partly crystallised if its cations' strongest Bragg peak is over half a perfect crystal's. Glassy ones have 0.15 to 0.4 of it, and some lie between.", "The hybrid's gaps of these glasses can miss those of real films by about 2 eV either way. Silica's is 9.9 eV against a measured 8.9 (Afanas'ev and Stesmans, 2000).", "The quick quench leaves defects in some films, such as molecules of water, or silicon with under four anions."], "this_stack": {"electron_barrier_ev": 3.665, "hole_barrier_ev": -0.236, "r2scan_gap_at_one_k_point_ev": 0.207}, "mean_of_all_stacks": {"electron_barrier_ev": 3.234, "hole_barrier_ev": 0.196, "percent_with_a_gap": 68.75}, "partly_crystallised": false, "strongest_bragg_peak_of_the_cations": 0.24, "closest_pair_across_without_hydrogen": {"atoms": "S–O", "angstrom": 2.93}, "hydrogens_on_no_anion": 0, "oxygens_with_two_or_more_hydrogens": 0, "quench_ps": 15.6, "structure_from_learned_potential": {"lattice_angstrom": [[11.0, 0.0, 0.0], [-5.5, 9.526, 0.0], [0.0, 0.0, 25.869]], "sites_fractional": [["Mo", 0.1418, 0.6624, 0.0576], ["S", 0.8085, 0.3285, 0.9999], ["S", 0.8092, 0.3293, 0.1197], ["Mo", 0.3086, 0.9971, 0.0574], ["S", 0.9745, 0.6624, 0.9984], ["S", 0.9775, 0.6641, 0.1183], ["Mo", 0.1431, 0.1623, 0.0592], ["S", 0.8101, 0.8304, 0.9997], ["S", 0.8105, 0.8301, 0.1186], ["Mo", 0.3111, 0.4968, 0.0591], ["S", 0.9767, 0.1628, 0.9992], ["S", 0.977, 0.1634, 0.1196], ["Mo", 0.4783, 0.8288, 0.0578], ["S", 0.1428, 0.4945, 0.9991], ["S", 0.1436, 0.4986, 0.118], ["Mo", 0.4762, 0.3305, 0.0593], ["S", 0.1428, 0.9974, 0.9978], ["S", 0.1445, 0.9964, 0.1186], ["Mo", 0.6421, 0.6622, 0.0592], ["S", 0.3087, 0.3291, 0.9997], ["S", 0.3092, 0.3298, 0.1194], ["Mo", 0.8103, 0.9973, 0.0594], ["S", 0.4773, 0.6609, 0.9981], ["S", 0.4764, 0.6638, 0.1191], ["Mo", 0.6437, 0.1621, 0.0593], ["S", 0.3105, 0.8297, 0.9978], ["S", 0.3094, 0.8305, 0.1154], ["Mo", 0.8092, 0.4958, 0.0594], ["S", 0.4782, 0.1649, 0.999], ["S", 0.4748, 0.1615, 0.1177], ["Mo", 0.9781, 0.8307, 0.0585], ["S", 0.6435, 0.4964, 0.9993], ["S", 0.6428, 0.4967, 0.1196], ["Mo", 0.9755, 0.3287, 0.0593], ["S", 0.6458, 0.9975, 0.9986], ["S", 0.6423, 0.9952, 0.1191], ["Mg", 0.3825, 0.737, 0.5654], ["Mg", 0.6876, 0.7325, 0.5288], ["Mg", 0.7376, 0.6011, 0.6476], ["Mg", 0.2801, 0.9602, 0.379], ["O", 0.6731, 0.7264, 0.7843], ["O", 0.5095, 0.4261, 0.3891], ["O", 0.6324, 0.0337, 0.8404], ["O", 0.5327, 0.7976, 0.4047], ["Ba", 0.0271, 0.4731, 0.3387], ["Mg", 0.1905, 0.024, 0.6852], ["Ba", 0.2724, 0.3881, 0.6385], ["Mg", 0.2782, 0.4789, 0.7563], ["O", 0.0738, 0.1826, 0.8337], ["O", 0.1318, 0.9387, 0.616], ["Mg", 0.8524, 0.0942, 0.2826], ["O", 0.5129, 0.9016, 0.6214], ["O", 0.6117, 0.2675, 0.3443], ["O", 0.0037, 0.6569, 0.8045], ["O", 0.2257, 0.6782, 0.6173], ["Mg", 0.5021, 0.9795, 0.2659], ["O", 0.4914, 0.1583, 0.5769], ["O", 0.5503, 0.172, 0.2395], ["Mg", 0.7491, 0.8866, 0.4107], ["Mg", 0.9478, 0.1677, 0.6905], ["Mg", 0.1513, 0.4312, 0.4649], ["Mg", 0.4117, 0.2722, 0.7392], ["Mg", 0.5137, 0.2504, 0.4125], ["Mg", 0.1182, 0.7676, 0.6379], ["Mg", 0.4912, 0.8579, 0.8065], ["Mg", 0.5668, 0.5497, 0.8324], ["O", 0.5353, 0.1924, 0.7659], ["O", 0.2448, 0.5208, 0.5322], ["O", 0.7038, 0.4838, 0.8073], ["O", 0.6998, 0.2543, 0.6704], ["O", 0.6548, 0.973, 0.3036], ["Mg", 0.0946, 0.0494, 0.333], ["Mg", 0.5474, 0.3291, 0.5354], ["Mg", 0.5825, 0.7778, 0.3266], ["Mg", 0.8626, 0.4683, 0.8294], ["O", 0.3491, 0.2052, 0.6621], ["O", 0.3493, 0.3057, 0.5444], ["Mg", 0.1311, 0.8553, 0.7835], ["O", 0.0732, 0.8545, 0.3257], ["O", 0.7024, 0.7141, 0.3643], ["O", 0.5281, 0.9445, 0.7313], ["Mg", 0.3764, 0.7864, 0.6784], ["O", 0.8461, 0.0808, 0.7572], ["Mg", 0.9747, 0.8812, 0.5184], ["Mg", 0.3067, 0.3388, 0.368], ["O", 0.9183, 0.4589, 0.5507], ["O", 0.9393, 0.9756, 0.3819], ["O", 0.7422, 0.6932, 0.8796], ["O", 0.8045, 0.8852, 0.4827], ["O", 0.524, 0.6762, 0.5741], ["O", 0.2494, 0.0762, 0.7596], ["O", 0.3531, 0.3095, 0.2816], ["Ba", 0.189, 0.6555, 0.8745], ["O", 0.3561, 0.8086, 0.2305], ["Mg", 0.732, 0.5445, 0.4551], ["O", 0.5942, 0.4474, 0.6974], ["O", 0.3204, 0.8892, 0.8158], ["O", 0.4479, 0.6936, 0.8531], ["Mg", 0.8631, 0.6017, 0.562], ["Mg", 0.1687, 0.174, 0.5098], ["O", 0.9107, 0.6844, 0.4929], ["O", 0.8576, 0.5901, 0.3921], ["Mg", 0.0135, 0.6316, 0.4444], ["Mg", 0.818, 0.8831, 0.7354], ["Ba", 0.4799, 0.1439, 0.861], ["Mg", 0.894, 0.1694, 0.5868], ["O", 0.8318, 0.2549, 0.2975], ["O", 0.6542, 0.3449, 0.4722], ["O", 0.1766, 0.4419, 0.2408], ["Ba", 0.8905, 0.7704, 0.2468], ["O", 0.1893, 0.005, 0.5098], ["Ba", 0.0519, 0.5425, 0.7212], ["O", 0.3821, 0.6181, 0.7052], ["Mg", 0.6836, 0.5065, 0.3498], ["O", 0.7649, 0.0858, 0.4167], ["O", 0.2741, 0.6817, 0.3247], ["Mg", 0.1612, 0.2671, 0.2681], ["Mg", 0.5648, 0.0378, 0.5606], ["O", 0.0444, 0.656, 0.2498], ["Mg", 0.6915, 0.3711, 0.7433], ["Mg", 0.2087, 0.8023, 0.2897], ["O", 0.7108, 0.7467, 0.6794], ["O", 0.7954, 0.0298, 0.64], ["Mg", 0.0765, 0.0874, 0.7691], ["O", 0.2056, 0.7812, 0.4261], ["O", 0.9887, 0.4425, 0.4422], ["O", 0.9977, 0.3384, 0.6282], ["O", 0.9332, 0.4476, 0.8938], ["Mg", 0.2923, 0.0946, 0.5808], ["O", 0.6762, 0.4512, 0.5916], ["Mg", 0.3855, 0.9994, 0.7493], ["O", 0.5112, 0.6487, 0.2694], ["Mg", 0.3049, 0.9308, 0.4809], ["O", 0.0137, 0.0277, 0.6923], ["Mg", 0.8334, 0.6939, 0.8091], ["Mg", 0.9986, 0.2848, 0.7929], ["O", 0.3057, 0.5106, 0.414], ["O", 0.7623, 0.1472, 0.5311], ["Mg", 0.3315, 0.6309, 0.2611], ["Mg", 0.5618, 0.6077, 0.7264], ["Mg", 0.4167, 0.1804, 0.3082], ["Mg", 0.6381, 0.0519, 0.6695], ["Mg", 0.8246, 0.3333, 0.4911], ["Mg", 0.8337, 0.3926, 0.6205], ["O", 0.061, 0.2248, 0.4651], ["O", 0.8483, 0.3367, 0.7754], ["Mg", 0.6433, 0.8209, 0.6266], ["Mg", 0.5606, 0.9647, 0.4483], ["O", 0.4265, 0.3905, 0.8818], ["O", 0.1696, 0.4682, 0.816], ["O", 0.5828, 0.574, 0.4837], ["O", 0.1073, 0.2655, 0.3422], ["Mg", 0.6947, 0.1274, 0.7734], ["Mg", 0.5144, 0.5967, 0.416], ["Mg", 0.8737, 0.0814, 0.4931], ["Mg", 0.9779, 0.1651, 0.3978], ["Mg", 0.9533, 0.9499, 0.6213], ["Mg", 0.5493, 0.2902, 0.6409], ["O", 0.4039, 0.4206, 0.781], ["O", 0.9251, 0.5999, 0.645], ["Mg", 0.0978, 0.5057, 0.5785], ["O", 0.2841, 0.1434, 0.3707], ["Mg", 0.515, 0.4811, 0.2613], ["O", 0.9642, 0.8866, 0.7875], ["O", 0.999, 0.0826, 0.5578], ["Mg", 0.4157, 0.5072, 0.5274], ["O", 0.699, 0.5016, 0.2738], ["Mg", 0.2558, 0.3512, 0.8423], ["Ba", 0.825, 0.9661, 0.8592], ["Mg", 0.323, 0.6993, 0.3974], ["O", 0.3668, 0.9828, 0.3112], ["O", 0.4438, 0.888, 0.5124], ["Mg", 0.9125, 0.7844, 0.3742], ["Mg", 0.7095, 0.3277, 0.276], ["Mg", 0.6864, 0.1366, 0.3541], ["O", 0.2216, 0.8427, 0.7062], ["O", 0.4497, 0.0497, 0.427], ["O", 0.8352, 0.7712, 0.5811], ["O", 0.0065, 0.0658, 0.2639], ["O", 0.1141, 0.3176, 0.7259], ["H", 0.3414, 0.8147, 0.1942], ["H", 0.0598, 0.615, 0.2196], ["H", 0.1336, 0.4364, 0.2079], ["H", 0.5255, 0.1802, 0.2046], ["H", 0.7616, 0.6588, 0.9107], ["H", 0.5069, 0.724, 0.8833], ["H", 0.9059, 0.3637, 0.9129], ["H", 0.4331, 0.4057, 0.9185]]}, "structure_after_r2scan": {"lattice_angstrom": [[11.0, 0.0, 0.0], [-5.5, 9.526, 0.0], [0.0, 0.0, 25.869]], "sites_fractional": [["Mo", 0.0794, 0.665, 0.0593], ["S", 0.7458, 0.3314, 0.9993], ["S", 0.7469, 0.3323, 0.1205], ["Mo", 0.246, 0.9994, 0.0592], ["S", 0.9127, 0.6646, 0.9989], ["S", 0.9131, 0.665, 0.1198], ["Mo", 0.0799, 0.1655, 0.0601], ["S", 0.7462, 0.8326, 0.9996], ["S", 0.7476, 0.8326, 0.1207], ["Mo", 0.2472, 0.4985, 0.0607], ["S", 0.9131, 0.1652, 0.9995], ["S", 0.9135, 0.1662, 0.1207], ["Mo", 0.4138, 0.832, 0.0597], ["S", 0.0815, 0.4983, 0.0], ["S", 0.0794, 0.4991, 0.1202], ["Mo", 0.413, 0.3324, 0.0603], ["S", 0.0791, 0.9994, 0.999], ["S", 0.0801, 0.9986, 0.1203], ["Mo", 0.5804, 0.666, 0.0603], ["S", 0.2462, 0.3323, 0.9999], ["S", 0.2465, 0.3313, 0.121], ["Mo", 0.7467, 0.9991, 0.0603], ["S", 0.4134, 0.6647, 0.9997], ["S", 0.4139, 0.6656, 0.1207], ["Mo", 0.5802, 0.1655, 0.0602], ["S", 0.2472, 0.8325, 0.999], ["S", 0.2451, 0.8327, 0.1188], ["Mo", 0.7467, 0.4982, 0.0598], ["S", 0.4141, 0.1668, 0.9995], ["S", 0.4122, 0.1648, 0.1201], ["Mo", 0.9134, 0.8322, 0.0595], ["S", 0.5805, 0.4999, 0.0003], ["S", 0.5803, 0.4988, 0.1209], ["Mo", 0.9128, 0.3321, 0.0597], ["S", 0.5805, 0.999, 0.9995], ["S", 0.5797, 0.9985, 0.1205], ["Mg", 0.401, 0.7399, 0.5661], ["Mg", 0.7041, 0.7344, 0.5268], ["Mg", 0.7528, 0.5994, 0.6498], ["Mg", 0.2928, 0.9588, 0.3757], ["O", 0.6912, 0.7244, 0.787], ["O", 0.513, 0.4185, 0.3859], ["O", 0.6495, 0.0332, 0.8423], ["O", 0.5448, 0.7967, 0.4013], ["Ba", 0.0376, 0.4701, 0.3421], ["Mg", 0.2084, 0.0242, 0.6858], ["Ba", 0.2979, 0.3977, 0.639], ["Mg", 0.2949, 0.478, 0.76], ["O", 0.0906, 0.1775, 0.8367], ["O", 0.1494, 0.9385, 0.6162], ["Mg", 0.8674, 0.0962, 0.2816], ["O", 0.5323, 0.9011, 0.6212], ["O", 0.6218, 0.266, 0.3417], ["O", 0.0227, 0.6544, 0.8082], ["O", 0.2439, 0.6762, 0.6191], ["Mg", 0.5166, 0.9812, 0.2622], ["O", 0.5087, 0.1591, 0.5775], ["O", 0.5877, 0.1684, 0.2284], ["Mg", 0.7606, 0.8848, 0.4086], ["Mg", 0.9681, 0.167, 0.692], ["Mg", 0.1651, 0.4319, 0.4655], ["Mg", 0.4276, 0.2723, 0.7401], ["Mg", 0.5321, 0.2515, 0.4124], ["Mg", 0.1361, 0.7674, 0.639], ["Mg", 0.5078, 0.8579, 0.8077], ["Mg", 0.5829, 0.5449, 0.8349], ["O", 0.5528, 0.1915, 0.7671], ["O", 0.2592, 0.5184, 0.5322], ["O", 0.7204, 0.4797, 0.8109], ["O", 0.7164, 0.2545, 0.6716], ["O", 0.6675, 0.9725, 0.3007], ["Mg", 0.1046, 0.0461, 0.3291], ["Mg", 0.5637, 0.3295, 0.5365], ["Mg", 0.5961, 0.7765, 0.3234], ["Mg", 0.8806, 0.4645, 0.8318], ["O", 0.3645, 0.2069, 0.6626], ["O", 0.3677, 0.3083, 0.5435], ["Mg", 0.1485, 0.8532, 0.7843], ["O", 0.0816, 0.8496, 0.3227], ["O", 0.7133, 0.7088, 0.361], ["O", 0.5479, 0.9454, 0.7325], ["Mg", 0.3958, 0.7865, 0.6795], ["O", 0.8672, 0.0796, 0.76], ["Mg", 0.9916, 0.884, 0.5184], ["Mg", 0.3035, 0.331, 0.3771], ["O", 0.9343, 0.4619, 0.5517], ["O", 0.9448, 0.9721, 0.3754], ["O", 0.7583, 0.6875, 0.8836], ["O", 0.8213, 0.8877, 0.4804], ["O", 0.5407, 0.6756, 0.5734], ["O", 0.2675, 0.0746, 0.7608], ["O", 0.3683, 0.2947, 0.266], ["Ba", 0.2055, 0.6559, 0.8745], ["O", 0.3738, 0.8087, 0.2261], ["Mg", 0.748, 0.5461, 0.4554], ["O", 0.6095, 0.4464, 0.7001], ["O", 0.3376, 0.8863, 0.8169], ["O", 0.4662, 0.6958, 0.8556], ["Mg", 0.879, 0.6049, 0.5633], ["Mg", 0.1869, 0.1767, 0.5094], ["O", 0.9243, 0.6856, 0.4932], ["O", 0.8698, 0.5875, 0.3915], ["Mg", 0.0284, 0.6337, 0.445], ["Mg", 0.8373, 0.8821, 0.7356], ["Ba", 0.5004, 0.1508, 0.8598], ["Mg", 0.9128, 0.171, 0.5877], ["O", 0.8477, 0.2579, 0.296], ["O", 0.6689, 0.3461, 0.4723], ["O", 0.1899, 0.4399, 0.2354], ["Ba", 0.8954, 0.7699, 0.2481], ["O", 0.2064, 0.0068, 0.5089], ["Ba", 0.0696, 0.5375, 0.7202], ["O", 0.3979, 0.6178, 0.7088], ["Mg", 0.6939, 0.5035, 0.3485], ["O", 0.7779, 0.0856, 0.4147], ["O", 0.2815, 0.6815, 0.3212], ["Mg", 0.1786, 0.2666, 0.2645], ["Mg", 0.5822, 0.039, 0.5603], ["O", 0.0639, 0.6736, 0.2382], ["Mg", 0.7086, 0.3701, 0.7448], ["Mg", 0.2192, 0.8036, 0.2853], ["O", 0.7243, 0.7449, 0.6809], ["O", 0.8166, 0.0309, 0.6411], ["Mg", 0.0947, 0.0846, 0.771], ["O", 0.2193, 0.7814, 0.4237], ["O", 0.0032, 0.4439, 0.4433], ["O", 0.0164, 0.3405, 0.6296], ["O", 0.9318, 0.445, 0.9016], ["Mg", 0.3089, 0.0946, 0.5808], ["O", 0.6905, 0.4531, 0.5927], ["Mg", 0.4031, 0.9983, 0.75], ["O", 0.52, 0.6445, 0.2664], ["Mg", 0.3201, 0.9318, 0.4789], ["O", 0.0298, 0.0236, 0.694], ["Mg", 0.8514, 0.6902, 0.8109], ["Mg", 0.0156, 0.2798, 0.7942], ["O", 0.3148, 0.5094, 0.4124], ["O", 0.7815, 0.1499, 0.5314], ["Mg", 0.3402, 0.6286, 0.2583], ["Mg", 0.578, 0.6084, 0.7284], ["Mg", 0.4242, 0.1841, 0.3094], ["Mg", 0.6573, 0.0517, 0.6697], ["Mg", 0.84, 0.3357, 0.4924], ["Mg", 0.8497, 0.3924, 0.6213], ["O", 0.0826, 0.2244, 0.4609], ["O", 0.8665, 0.3341, 0.7779], ["Mg", 0.6664, 0.8213, 0.6251], ["Mg", 0.5743, 0.9635, 0.4463], ["O", 0.44, 0.3868, 0.8863], ["O", 0.1838, 0.4631, 0.8205], ["O", 0.5974, 0.5774, 0.4807], ["O", 0.1204, 0.2624, 0.3391], ["Mg", 0.7134, 0.1255, 0.7746], ["Mg", 0.5261, 0.5944, 0.4129], ["Mg", 0.8922, 0.0841, 0.4924], ["Mg", 0.988, 0.1603, 0.3952], ["Mg", 0.9722, 0.9522, 0.6214], ["Mg", 0.5651, 0.2897, 0.6422], ["O", 0.4196, 0.4178, 0.785], ["O", 0.9413, 0.6007, 0.6464], ["Mg", 0.1142, 0.5062, 0.5791], ["O", 0.2887, 0.1393, 0.368], ["Mg", 0.5266, 0.4773, 0.2591], ["O", 0.9809, 0.8833, 0.7896], ["O", 0.0165, 0.0848, 0.5566], ["Mg", 0.4327, 0.5091, 0.5262], ["O", 0.7113, 0.4996, 0.2715], ["Mg", 0.2715, 0.3461, 0.8454], ["Ba", 0.8399, 0.961, 0.8583], ["Mg", 0.3356, 0.6993, 0.3942], ["O", 0.3775, 0.987, 0.3055], ["O", 0.46, 0.8903, 0.5115], ["Mg", 0.9242, 0.7818, 0.3727], ["Mg", 0.7203, 0.3241, 0.2731], ["Mg", 0.6972, 0.1348, 0.3523], ["O", 0.2394, 0.8418, 0.7073], ["O", 0.4637, 0.0487, 0.4234], ["O", 0.8483, 0.7751, 0.5812], ["O", 0.0179, 0.0659, 0.259], ["O", 0.1326, 0.3176, 0.7282], ["H", 0.3516, 0.8174, 0.191], ["H", 0.0863, 0.6374, 0.2082], ["H", 0.1045, 0.4311, 0.222], ["H", 0.5202, 0.1789, 0.2081], ["H", 0.7814, 0.6405, 0.9099], ["H", 0.5293, 0.7295, 0.8846], ["H", 0.922, 0.3558, 0.9107], ["H", 0.4522, 0.4104, 0.9223]]}, "definitions": "The barrier for holes is the channel's valence edge less the insulator's, and that for electrons is the insulator's conduction edge less the channel's. By our own rule, the glass's valence edge passes over one filled level for every 20 anions, which in oxides usually puts it 0.2 to 0.7 eV under the highest, and with nitrogen can put it further. Its conduction edge passes over up to as many empty levels that are spread over fewer than ten atoms.", "run_times": ["r²SCAN and HSE06 on the channel in our DFT code, 2 runs (3 to 12 atoms): 8 to 30 s each on 16 vCPUs (AMD EPYC, Intel Xeon).", "melt, quench and vibrations of the glass with PET-MAD, 6 runs (126 atoms): 1,960 to 3,613 s each on 4 vCPUs (AMD EPYC).", "r²SCAN relaxation of the glass in our DFT code, 6 runs (126 atoms): 153 to 312 s each on 16 vCPUs (AMD EPYC, Intel Xeon).", "levels of the glass in our DFT code, once with HSE06 and twice with dielectric-dependent PBE0, 6 runs (126 atoms): 444 to 692 s each on 16 vCPUs (AMD EPYC).", "melt and quench of the film with PET-MAD, 16 runs (152 atoms): 1,281 to 3,345 s each on 4 vCPUs (AMD EPYC, Intel Xeon).", "relaxation of the sheet on the film with PET-MAD and D3, 16 runs (188 atoms): 494 to 800 s each on 4 vCPUs (AMD EPYC).", "r²SCAN+rVV10 relaxation of the stack in our DFT code, 16 runs (188 atoms): 93 to 398 s each on 16 vCPUs (AMD EPYC, Intel Xeon)."]}